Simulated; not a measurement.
{"fragment": "SiH3SiHSiH3", "formula": "Si3H7", "covered_by": "N(CH3)2*, 6 in the cell, or 3.9 a nm²", "face": "NbSi₂(10-12)", "about": "Part of a network of reactions for the thermal atomic layer deposition of NbSi2 on itself. The slab was cut from the crystal at rev-vdW-DF2's lattice (a = 4.810, c = 6.607 Å), and is 7.6 Å thick, with its lowest 52% of atoms held and Si outermost. In rev-vdW-DF2 it had the lowest surface energy, by only 1 to 3%, of 24 endings of 6 low-index faces that aren't polar, each in its smallest cell, at chemical potentials midway between those of the film's equilibria with its two neighbouring solids. In rev-vdW-DF2's tests of this slab with Cl, CO and an adatom, a finer k-mesh than the energies' moved an energy of adsorption by up to 0.006 eV (0.5%), a wider cell (where the site was the same) by 0.01 eV (1.0%), and more held layers by 0.03 eV (2.5%), where the percentages are of those energies' mean size.", "method": "Plane-wave PAW DFT in our DFT code. rev-vdW-DF2 made the structures and vibrations, from starts that learned potentials proposed, and r²SCAN+rVV10, optB88-vdW and RPBE are single points on those structures. optB88-vdW is close kin to rev-vdW-DF2, so their agreement shows little. RPBE has no dispersion, so it binds large fragments too weakly, to the slab and to each other. A star marks what is adsorbed. Energies are electronic, with no zero-point energy unless they say so. PET-MAD ran with D3 dispersion. The slab is Nb27Si60, with its lowest 45 atoms held, in a cell of 1.53 nm² by 25 Å, with a dipole correction. Its k-mesh is 2×2 shifted for structures and 3×3 shifted for energies, which are extrapolated from a Gaussian smearing of 0.2 eV. Each energy had a search for lower electronic states. rev-vdW-DF2's also tested for a magnet, and the other methods have spin only where it found one. In a bond or a structure the slab's atoms are marked (s) and the layer's (l), and z is from the slab's highest atom under the layer alone. Atoms count as bonded within 1.22 times the sum of their covalent radii plus 0.1 Å, and hollows of different stacking aren't told apart. Wavenumbers are with the slab held still, so by the reduced mass the stretch of a bond to one of its atoms is too low, by up to about half where that atom is much the lighter. The layer is held still too, so the stretch of a heavy atom's bond to one of its light atoms can be several times too low. The layer's copies are spectators, and whatever the equation names is added to them. Every structure has that same count, which stay whole on the slab but are arranged anew, and its energy is taken against the layer alone, as its own search arranged it, which needn't be the lowest way. What is added can squeeze the spectators into the rest of a small cell, which can cost more than on a wide face at this coverage. Only a metal atom that is added, bare or in a complex, may bond to spectators, and not if one of its ligands is their like. Any other bond to one counts as another species, and so as another step. Whether such a layer would form, or last at a process's temperature, isn't tested here.", "the_layer_alone_in_rev-vdW-DF2": {"copies_by_their_bonds": {"N to 1 Nb and 1 Si": 3, "N to 1 Si": 3}}, "known_errors": ["Against 9 binding energies of H, O and small molecules on Ru, Rh and Ir, derived from measurements, the mean absolute error was 0.33 eV (29% of the mean size) in rev-vdW-DF2, 0.49 (43%) in r²SCAN+rVV10, 0.33 (29%) in optB88-vdW and 0.29 (25%) in RPBE. In rev-vdW-DF2, all of them were too strong. RPBE's error is mostly that of NH₃ and two alkanes, which it binds too weakly or not at all. In rev-vdW-DF2, 7 differences between them of over 0.2 eV (0.61 on average) were 25% off, and 100% had the right sign. So rev-vdW-DF2 missed our pass mark (0.2 eV and 25%, with differences under 50% off and 85% right in sign). Trends between faces are barely tested. No measured case had a halogen, a precursor or a large ligand, or was on Mo or a compound.", "That check is of clean faces. Among spectators only two values were checked, water's binding among O on Ru and CO's barrier to burning among O on Rh (with 0.44 of a layer, against the measured 0.5), and the mean absolute error was 0.18 eV (20% of the mean size) in rev-vdW-DF2, 0.33 (37%) in r²SCAN+rVV10, 0.18 (21%) in optB88-vdW and 0.27 (30%) in RPBE. These are too few for a pass.", "A lower arrangement may exist. A fragment that is no step's reactant has seldom had such a start.", "Of 161 random states and tops on covered faces, a search twice as long from another seed found one lower by over 0.1 eV for 29 (18%), by 1.12 eV at most, and only a higher one for 25. It found one for 1 of the 2 that had none.", "In 14 random cases with no spin in the narrower cells, VASP's r²SCAN+rVV10 gave the saddles' heights over their two ends within 0.008 eV of this program's on average (1.0% of their mean size), and 0.04 eV at worst."], "search": "The learned potential PET-MAD relaxed 62 starts, and then 32 changes to the lowest. Some were set aside, as it broke up (14 starts); one of the slab's atoms left its site (2 starts); it bonded to a spectator (1 start). Another learned potential relaxed the lowest again. DFT relaxed 5 of the proposed structures.", "reaction": "3 SiH4(g) → SiH3SiHSiH3* + 2.5 H2(g)", "its_energy_eV": {"covered": {"rev-vdW-DF2": -0.94, "r²SCAN+rVV10": -1.14, "optB88-vdW": -0.75, "RPBE": 0.8, "range": "1.94 eV, 214% of their mean size (0.39 eV without RPBE)", "signs": "differ, but only by RPBE's"}, "clean": {"rev-vdW-DF2": -1.65, "r²SCAN+rVV10": -1.71, "optB88-vdW": -1.25, "RPBE": -0.55}}, "rise_from_the_clean_face_eV": {"rev-vdW-DF2": 0.71, "r²SCAN+rVV10": 0.57, "optB88-vdW": 0.5, "RPBE": 1.35, "range": "0.85 eV, 109% of their mean size (0.21 eV without RPBE)", "signs": "agree"}, "in_rev-vdW-DF2": {"bonded": "Si to 1 Nb and 2 Si; H to 1 Nb (×2); Si to 1 Nb and 1 Si", "bonded_on_the_clean_face": "Si to 1 Nb and 2 Si; H to 1 Nb (×3); Si to 2 Nb and 2 Si", "bonds_to_the_slab_Å": {"Si5–Si(s)": [2.31, 2.58], "Si5–Nb(s)": [2.72], "H6–Nb(s)": [1.97], "Si7–Si(s)": [2.45], "Si7–Nb(s)": [2.64], "H10–Nb(s)": [1.87]}, "own_bonds_Å": {"Si1–H2": 1.5, "Si1–H3": 1.5, "Si1–H4": 1.5, "Si1–Si5": 2.37, "Si5–H6": 1.64, "Si5–Si7": 2.58, "Si7–H8": 1.51, "Si7–H9": 1.5, "Si7–H10": 1.75}, "bader_charge_e": -0.65, "bader_charges_e": {"Si1": 1.97, "Si5": 0.21, "Si7": 1.46}, "work_function_eV": {"the_layer_alone": 3.46, "with_it": 3.62}, "wavenumbers_cm-1": "84 104 146 160 175 201 249 268 297 388 433 455 494 517 555 602 714 838 901 906 917 925 1223 1353 1561 2047 2084 2132 2142 2151", "to_the_nearest_spectators_Å": ["H6–H(l) 1.93", "Si1–H(l) 2.73", "Si7–H(l) 2.92"], "structure_Å": "Si1 0.00 0.00 3.32; H2 -1.20 -0.83 3.64; H3 1.18 -0.60 4.01; H4 -0.20 1.37 3.88; Si5 0.49 0.06 1.00; H6 -0.81 -0.81 0.50; Si7 3.03 -0.17 1.37; H8 3.05 1.08 2.21; H9 3.08 -1.26 2.40; H10 4.71 -0.32 0.90; Nb(s) -0.33 -0.91 -1.40; Si(s) 0.57 1.66 -0.65; Si(s) 1.97 -1.56 -0.35; Nb(s) 4.33 -0.27 -0.93; H(l) -1.20 -2.53 1.29; H(l) -2.41 1.10 2.65; H(l) 4.99 -2.11 2.32"}, "doubts": ["Some of these results are doubtful; see the notes after them."], "notes_on_the_results": {"doubts": ["SiH3SiHSiH3*, with the layer, moves an atom of the slab by about 0.96 Å, so it doesn't simply lie on the face as that was cut.", "In rev-vdW-DF2 1 of 5 starts of SiH3SiHSiH3* didn't stay as they were. The lowest of those became SiH2SiHSiH2* + 2 H*, 0.01 eV below the given state, which may be short-lived.", "In rev-vdW-DF2 2 of 5 starts of SiH3SiHSiH3* on the clean face didn't stay as they were. The lowest of those became SiH3SiHSiH2* + H*, 0.54 eV below the given state, which may be short-lived."]}, "run_times": ["a search for a fragment's layers with the learned potential PET-MAD (195 atoms): 8,173 s on 16 vCPUs (AMD EPYC).", "anneals by molecular dynamics, and relaxations with a learned potential, and not DFT (141 atoms): 118 s on one shared H100.", "relaxations with a learned potential, and not DFT, 2 runs (141 to 151 atoms): 2 s each on one shared H100.", "rev-vdW-DF2 relaxation of a slab in our DFT code, 10 runs (141 to 151 atoms): 140 to 473 s each on 16 vCPUs (AMD EPYC, Intel Xeon).", "rev-vdW-DF2 single point on a slab in our DFT code, with a search for lower electronic states, 3 runs (141 to 151 atoms): 25 to 639 s each on 16 vCPUs (AMD EPYC, Intel Xeon).", "a search for a fragment's poses with the learned potential PET-MAD (97 atoms): 705 s on 16 vCPUs (AMD EPYC).", "a search for a fragment's poses among spectators with the learned potential PET-MAD (151 atoms): 643 s on 16 vCPUs (AMD EPYC).", "r²SCAN+rVV10 single point on a slab in our DFT code, with a search for lower electronic states, 2 runs (141 to 151 atoms): 207 to 318 s each on 16 vCPUs (AMD EPYC, Intel Xeon).", "optB88-vdW single point on a slab in our DFT code, with a search for lower electronic states, 2 runs (141 to 151 atoms): 76 to 114 s each on 16 vCPUs (AMD EPYC).", "RPBE single point on a slab in our DFT code, with a search for lower electronic states, 2 runs (141 to 151 atoms): 77 to 111 s each on 16 vCPUs (AMD EPYC, Intel Xeon).", "rev-vdW-DF2 force constants of an adsorbate by finite differences in our DFT code, 2 runs (151 atoms): 435 to 722 s each on 16 vCPUs (AMD EPYC)."]}